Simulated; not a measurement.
{"series": "Core levels of the products of the adsorption of fluorinating gases on Ru(0001), with a quarter layer of O in hcp hollows (2×2)", "what_changes": "the gas", "about": "These values are gathered from the members' own records, and the series may have further members that aren't given here. A pair of members is compared in the methods that have both. The methods disagree on it if two put it in opposite orders, each by more than any stated margin, and it's otherwise too close to tell if one is within that margin. Signs are counted likewise. A percentage is null where the mean size is within the margin. Agreement between methods doesn't show that they're right.", "quantities": [{"quantity": "F 1s binding energy from the Fermi level, in eV", "methods_and_checks": ["Plane-wave PAW DFT in VASP 6.6.1, as the difference of total energies with and without a core hole, corrected on a surface for the hole's periodic images. Each functional takes the same structure, which r²SCAN+rVV10 in our DFT code relaxed, mostly from a learned potential's proposal. Each element's binding energies are tied to one measured line, so the functionals' agreement on their size shows little, and it's their changes between members that test them. The runs have a frozen core, and on our test molecules r²SCAN's 2p shifts of Al, Si, P and S were on average 6 to 7% larger than all-electron PySCF's, by up to 0.6 eV, and some metals' were off by as large a share or more. A small shift whose initial- and final-state parts nearly cancel can be off by a larger one. A member with unlike atoms of an element gives the sort that its note names. Unless the quantity names an element, that atom can be of another element from one member to the next, as the one that binds comes first. Outside metals each face has its own zero, its vacuum level, so a change of binding energy between faces includes that of their potentials, and spectra wouldn't show it as it stands. Members can differ in their site and coverage, and their own records have the known errors."], "members": [{"member": "F2", "note": "1s of F, bonded to Ru of the surface; its sort is unchecked against measurements", "r²SCAN": 681.96, "RPBE": 682.08, "PBEsol": 682.15}, {"member": "NF3", "note": "1s of F, bonded to 3 Ru of the surface; its sort is unchecked against measurements", "r²SCAN": 683.0, "RPBE": 683.05, "PBEsol": 683.19}, {"member": "SF4", "note": "1s of F, bonded to 3 Ru of the surface; its sort is unchecked against measurements", "r²SCAN": 683.02, "RPBE": 683.04, "PBEsol": 683.17}, {"member": "SF6", "note": "1s of F, bonded to 2 Ru of the surface; its sort is unchecked against measurements", "r²SCAN": 682.92, "RPBE": 682.93, "PBEsol": 683.06}, {"member": "ClF3", "note": "1s of F, bonded to Ru of the surface; its sort is unchecked against measurements", "r²SCAN": 681.97, "RPBE": 682.08, "PBEsol": 682.18}, {"member": "XeF2", "note": "1s of F, bonded to Ru of the surface; its sort is unchecked against measurements", "r²SCAN": 682.0, "RPBE": 682.11, "PBEsol": 682.19}], "agreement": {"margin": 0.1, "all methods": {"on_each_member's_sign": {"agree": 6, "disagree": 0}, "on_each_pair's_order": {"agree": 9, "disagree": 0, "too_close_to_tell": 6}}, "RPBE against r²SCAN": {"on_each_member's_sign": {"agree": 6, "disagree": 0}, "on_each_pair's_order": {"agree": 9, "disagree": 0, "too_close_to_tell": 6}, "mean_difference": 0.07, "mean_absolute_difference_as_percent_of_the_mean_size": 0.0, "mean_absolute_difference_in_changes_between_members_as_percent_of_their_mean_size": 9.5}, "PBEsol against r²SCAN": {"on_each_member's_sign": {"agree": 6, "disagree": 0}, "on_each_pair's_order": {"agree": 9, "disagree": 0, "too_close_to_tell": 6}, "mean_difference": 0.178, "mean_absolute_difference_as_percent_of_the_mean_size": 0.0, "mean_absolute_difference_in_changes_between_members_as_percent_of_their_mean_size": 5.0}}}, {"quantity": "shift of the named atom's line from the free molecule's, in eV", "methods_and_checks": ["Plane-wave PAW DFT in VASP 6.6.1, as the difference of total energies with and without a core hole, corrected on a surface for the hole's periodic images. Each functional takes the same structure, which r²SCAN+rVV10 in our DFT code relaxed, mostly from a learned potential's proposal. Each element's binding energies are tied to one measured line, so the functionals' agreement on their size shows little, and it's their changes between members that test them. The runs have a frozen core, and on our test molecules r²SCAN's 2p shifts of Al, Si, P and S were on average 6 to 7% larger than all-electron PySCF's, by up to 0.6 eV, and some metals' were off by as large a share or more. A small shift whose initial- and final-state parts nearly cancel can be off by a larger one. A member with unlike atoms of an element gives the sort that its note names. Unless the quantity names an element, that atom can be of another element from one member to the next, as the one that binds comes first. Outside metals each face has its own zero, its vacuum level, so a change of binding energy between faces includes that of their potentials, and spectra wouldn't show it as it stands. Members can differ in their site and coverage, and their own records have the known errors."], "members": [{"member": "F2", "note": "1s of F, bonded to Ru of the surface; counted from free F2's F bonded to F; its sort is unchecked against measurements", "r²SCAN": -9.57, "RPBE": -9.57, "PBEsol": -9.39}, {"member": "NF3", "note": "1s of F, bonded to 3 Ru of the surface; counted from free NF3's F bonded to N; its sort is unchecked against measurements", "r²SCAN": -6.59, "RPBE": -6.52, "PBEsol": -6.28}, {"member": "SF4", "note": "2p3/2 of S in F3S, bonded to 3 F, and to Ru of the surface; counted from free SF4's S bonded to 4 F; its sort is unchecked against measurements", "r²SCAN": -5.04, "RPBE": -4.99, "PBEsol": -4.77}, {"member": "SF6", "note": "1s of F, bonded to 2 Ru of the surface; counted from free SF6's F bonded to S; its sort is unchecked against measurements", "r²SCAN": -6.75, "RPBE": -6.64, "PBEsol": -6.43}, {"member": "ClF3", "note": "2p3/2 of Cl, bonded to 3 Ru of the surface; counted from free ClF3's Cl bonded to 3 F; its sort is unchecked against measurements", "r²SCAN": -9.09, "RPBE": -8.86, "PBEsol": -8.58}, {"member": "XeF2", "note": "3d5/2 of Xe, bonded to Ru of the surface; counted from free XeF2's Xe bonded to 2 F; its sort is unchecked against measurements", "r²SCAN": -4.45, "RPBE": -4.45, "PBEsol": -4.32}], "agreement": {"margin": 0.1, "all methods": {"on_each_member's_sign": {"agree": 6, "disagree": 0}, "on_each_pair's_order": {"agree": 15, "disagree": 0}}, "RPBE against r²SCAN": {"on_each_member's_sign": {"agree": 6, "disagree": 0}, "on_each_pair's_order": {"agree": 15, "disagree": 0}, "mean_difference": 0.0767, "mean_absolute_difference_as_percent_of_the_mean_size": 1.1, "mean_absolute_difference_in_changes_between_members_as_percent_of_their_mean_size": 4.0}, "PBEsol against r²SCAN": {"on_each_member's_sign": {"agree": 6, "disagree": 0}, "on_each_pair's_order": {"agree": 15, "disagree": 0}, "mean_difference": 0.287, "mean_absolute_difference_as_percent_of_the_mean_size": 4.1, "mean_absolute_difference_in_changes_between_members_as_percent_of_their_mean_size": 6.2}}}, {"quantity": "shift from the substrate's own line, of a surface atom that the species has changed, in eV", "methods_and_checks": ["Plane-wave PAW DFT in VASP 6.6.1, as the difference of total energies with and without a core hole, corrected on a surface for the hole's periodic images. Each functional takes the same structure, which r²SCAN+rVV10 in our DFT code relaxed, mostly from a learned potential's proposal. Each element's binding energies are tied to one measured line, so the functionals' agreement on their size shows little, and it's their changes between members that test them. The runs have a frozen core, and on our test molecules r²SCAN's 2p shifts of Al, Si, P and S were on average 6 to 7% larger than all-electron PySCF's, by up to 0.6 eV, and some metals' were off by as large a share or more. A small shift whose initial- and final-state parts nearly cancel can be off by a larger one. A member with unlike atoms of an element gives the sort that its note names. Unless the quantity names an element, that atom can be of another element from one member to the next, as the one that binds comes first. Outside metals each face has its own zero, its vacuum level, so a change of binding energy between faces includes that of their potentials, and spectra wouldn't show it as it stands. Members can differ in their site and coverage, and their own records have the known errors."], "members": [{"member": "F2", "note": "3d5/2 of surface Ru bonded to 9 Ru, and to F of the species; its sort is unchecked against measurements", "r²SCAN": 0.05, "RPBE": 0.06, "PBEsol": 0.09}, {"member": "NF3", "note": "3d5/2 of surface Ru bonded to 9 Ru, and to F of the species; its sort is unchecked against measurements", "r²SCAN": 0.04, "RPBE": 0.05, "PBEsol": 0.08}, {"member": "SF4", "note": "3d5/2 of surface Ru bonded to 9 Ru, and to S of the species; its sort is unchecked against measurements", "r²SCAN": -0.05, "RPBE": -0.06, "PBEsol": -0.08}, {"member": "SF6", "note": "3d5/2 of surface Ru bonded to 9 Ru, and to F of the species; its sort is unchecked against measurements", "r²SCAN": 0.05, "RPBE": 0.04, "PBEsol": 0.06}, {"member": "ClF3", "note": "3d5/2 of surface Ru bonded to 9 Ru, and to F of the species; its sort is unchecked against measurements", "r²SCAN": 0.04, "RPBE": 0.05, "PBEsol": 0.07}, {"member": "XeF2", "note": "3d5/2 of surface Ru bonded to 9 Ru, and to F of the species; its sort is unchecked against measurements", "r²SCAN": 0.05, "RPBE": 0.06, "PBEsol": 0.09}], "agreement": {"margin": 0.1, "all methods": {"on_each_member's_sign": {"agree": 0, "disagree": 0, "too_close_to_tell": 6}, "on_each_pair's_order": {"agree": 0, "disagree": 0, "too_close_to_tell": 15}}, "RPBE against r²SCAN": {"on_each_member's_sign": {"agree": 0, "disagree": 0, "too_close_to_tell": 6}, "on_each_pair's_order": {"agree": 0, "disagree": 0, "too_close_to_tell": 15}, "mean_difference": 0.00333, "mean_absolute_difference_as_percent_of_the_mean_size": null, "mean_absolute_difference_in_changes_between_members_as_percent_of_their_mean_size": null}, "PBEsol against r²SCAN": {"on_each_member's_sign": {"agree": 0, "disagree": 0, "too_close_to_tell": 6}, "on_each_pair's_order": {"agree": 0, "disagree": 0, "too_close_to_tell": 15}, "mean_difference": 0.0217, "mean_absolute_difference_as_percent_of_the_mean_size": null, "mean_absolute_difference_in_changes_between_members_as_percent_of_their_mean_size": null}}}, {"quantity": "S 2p3/2 binding energy from the Fermi level, in eV", "methods_and_checks": ["Plane-wave PAW DFT in VASP 6.6.1, as the difference of total energies with and without a core hole, corrected on a surface for the hole's periodic images. Each functional takes the same structure, which r²SCAN+rVV10 in our DFT code relaxed, mostly from a learned potential's proposal. Each element's binding energies are tied to one measured line, so the functionals' agreement on their size shows little, and it's their changes between members that test them. The runs have a frozen core, and on our test molecules r²SCAN's 2p shifts of Al, Si, P and S were on average 6 to 7% larger than all-electron PySCF's, by up to 0.6 eV, and some metals' were off by as large a share or more. A small shift whose initial- and final-state parts nearly cancel can be off by a larger one. A member with unlike atoms of an element gives the sort that its note names. Unless the quantity names an element, that atom can be of another element from one member to the next, as the one that binds comes first. Outside metals each face has its own zero, its vacuum level, so a change of binding energy between faces includes that of their potentials, and spectra wouldn't show it as it stands. Members can differ in their site and coverage, and their own records have the known errors."], "members": [{"member": "SF4", "note": "2p3/2 of S in F3S, bonded to 3 F, and to Ru of the surface; its sort is unchecked against measurements", "r²SCAN": 167.16, "RPBE": 166.98, "PBEsol": 166.97}, {"member": "SF6", "note": "2p3/2 of S in F3S (which has no bond to the surface), bonded to 3 F; its own record has a doubt; its sort is unchecked against measurements", "r²SCAN": 168.49, "RPBE": 168.2, "PBEsol": 168.15}], "agreement": {"margin": 0.1, "all methods": {"on_each_member's_sign": {"agree": 2, "disagree": 0}, "on_each_pair's_order": {"agree": 1, "disagree": 0}}, "RPBE against r²SCAN": {"on_each_member's_sign": {"agree": 2, "disagree": 0}, "on_each_pair's_order": {"agree": 1, "disagree": 0}, "mean_difference": -0.235, "mean_absolute_difference_as_percent_of_the_mean_size": 0.1, "mean_absolute_difference_in_changes_between_members_as_percent_of_their_mean_size": 8.3}, "PBEsol against r²SCAN": {"on_each_member's_sign": {"agree": 2, "disagree": 0}, "on_each_pair's_order": {"agree": 1, "disagree": 0}, "mean_difference": -0.265, "mean_absolute_difference_as_percent_of_the_mean_size": 0.2, "mean_absolute_difference_in_changes_between_members_as_percent_of_their_mean_size": 11.3}}}]}